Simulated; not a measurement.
{"material": "amorphous SiO₂/largely crystalline HfO₂ with an oxide layer of Ge", "family": "dipole layers between amorphous silica and largely crystalline hafnia", "design": {"dopant": "Ge", "codopant": null, "share": 50}, "added_cations_1e14_per_cm2": {"Ge": 7.26}, "method": "Learned potentials made this structure. NEP89 quenched the two films, and PET-MAD relaxed them, and then, with every mass set to 25 u, melted the middle of the stack at 5000 K, held it at 3200 K for 4.5 ps, cooled it to 1400 K in 9 ps and then to 100 K, and relaxed it. r²SCAN at 500 eV (PAW, Γ point, dipole correction) then relaxed it for up to 12 steps, towards 0.12 eV/Å. Atoms tagged 0 stayed where the potentials put them, and those tagged 2 moved as one body. The undoped stacks' and crystalline oxides' values were calculated beforehand in the DFT code, with the same PAW files. A threshold shift is the vacuum step of a blank, which is the same stack with a layer of HfO₂, less this stack's.", "check_against_measurements": "This method missed its check: for six elements, differences between mean shifts were 0.32 V off, where 0.25 was allowed and predicting no change gives 0.44. That supports a large change's direction, and not its size. The other quantities are unchecked. No measured shift was compared for Ge.", "limits": "There is no silicon channel, gate metal or fixed charge, and the layer was put at the interface by hand. The potentials have no explicit long-range electrostatics. PET-MAD's energies favour large dipoles more than r²SCAN's do, so it probably exaggerates differences between layers. The slab's free faces can set its gap. The melt's height is fixed by an assumed volume for each oxide, which the added thickness mostly repeats.", "note": "This is one small glass. Its step scatters from glass to glass by 0.6 to 1.2 V, depending on the layer, so only the mean of many is a prediction. A state's shares are as the DFT code divides it among the atoms, and another division would give other shares.", "zero_of_the_shifts": "The blank only adds HfO₂ to HfO₂, which should shift nothing, yet its vacuum step lies 0.26 ± 0.05 V from that of the stack with no layer, for an unknown cause. So the zero of these shifts is unsure by about that much, and those from the blank were mostly more negative than the measured ones.", "threshold_shift_of_all_cells_V": {"mean": 0.011, "standard_error": 0.078, "cells": 122, "mean_from_the_stack_with_no_layer": 0.277}, "r2SCAN": {"vacuum_step_hafnia_less_silica_eV": -1.713, "slab_gap_eV": 4.125, "highest_filled_state_shares": {"O": 0.95, "Si": 0.0, "Hf": 0.04, "Ge": 0.01}, "lowest_empty_state_shares": {"O": 0.49, "Si": 0.0, "Hf": 0.42, "Ge": 0.09}, "threshold_shift_V": 0.22, "largest_force_left_eV_per_angstrom": 0.093, "dopants": {"Ge": {"effective_coordination_number": 4.04, "oxygen_bond_angstrom": 1.76, "share_of_its_oxygens_on_Si": 0.15, "share_of_its_oxygens_on_Hf": 0.7}}, "Si_O_Si_bridges": 44, "oxygens_on_one_Si": 8, "O_O_bonds": 0}, "HSE06_on_that_structure": {"vacuum_step_hafnia_less_silica_eV": -1.872, "slab_gap_eV": 5.172}, "structure_from_the_learned_potentials": {"cell_angstrom": [10.5, 10.5, 29.0], "elements": "O Si Si O O Si Si O O Si O O Si O O O O O Si O O O O O O O O O Si O O Si O O O Si Si O O O Si O O O Si O O Si O O Si Si Si O Si O O O O Si O O Si Si Si O Si Si O O O O Hf Hf O Hf Hf O O O Hf Hf O O O O O O O O O O Hf O O O Hf Hf Hf O O O O O O Hf O Hf O O O O O O O O O Hf Hf Hf O O O Hf O O O Hf O O Hf Hf Hf O O Hf O O Hf O O Hf O Hf O O O Ge O Ge O Ge O O Ge O O O Ge Ge Ge Ge O O O O O O", "tags": "100010111110100100110000101010101110111100001000010111000110101000100110121112112212122212122221121221112221121211222221211111121211212222111122111111111111111111111111", "positions_angstrom": [[10.368, 10.362, 10.126], [2.773, 7.508, 6.053], [5.548, 6.995, 6.857], [3.584, 1.217, 7.798], [2.895, 0.703, 10.314], [3.217, 6.475, 8.563], [0.076, 6.45, 10.062], [3.2, 5.244, 12.087], [5.162, 10.324, 9.732], [6.465, 10.313, 10.729], [7.553, 2.588, 9.272], [2.497, 7.604, 7.652], [2.304, 1.603, 11.504], [8.548, 8.969, 5.895], [0.393, 4.509, 6.631], [10.216, 9.158, 12.576], [6.854, 7.806, 7.369], [10.115, 5.268, 8.994], [4.146, 1.039, 9.324], [4.516, 3.218, 17.954], [9.142, 8.653, 8.465], [6.147, 5.694, 6.095], [2.276, 0.732, 5.665], [8.913, 0.657, 7.432], [1.114, 5.44, 10.785], [10.33, 0.14, 5.288], [1.019, 0.908, 12.148], [8.212, 4.478, 7.339], [10.22, 0.043, 11.76], [4.796, 1.503, 5.515], [1.475, 3.842, 13.131], [2.027, 4.667, 6.585], [4.361, 7.608, 12.32], [8.949, 0.879, 12.272], [2.081, 3.039, 10.78], [0.05, 9.358, 8.886], [6.103, 3.391, 9.486], [9.877, 10.072, 20.227], [6.417, 1.076, 11.78], [1.792, 7.616, 12.183], [6.69, 4.342, 6.796], [7.545, 0.778, 5.172], [4.416, 7.71, 5.901], [2.776, 3.269, 6.175], [7.597, 1.613, 12.767], [5.593, 3.934, 7.938], [2.401, 5.958, 5.617], [9.656, 5.201, 7.447], [9.346, 6.672, 6.836], [7.713, 3.199, 12.57], [8.824, 0.057, 5.9], [1.833, 4.362, 11.661], [0.207, 7.62, 12.555], [0.659, 7.868, 9.473], [1.202, 10.078, 5.993], [2.55, 5.073, 8.073], [4.798, 6.534, 8.217], [9.757, 6.908, 11.404], [6.266, 4.399, 10.802], [6.364, 1.635, 5.928], [4.858, 2.41, 9.816], [6.475, 1.238, 7.511], [6.543, 4.321, 12.48], [3.366, 1.736, 6.282], [7.773, 1.135, 8.494], [0.888, 9.844, 7.583], [3.128, 6.865, 11.683], [8.456, 7.984, 7.161], [6.737, 3.186, 5.684], [2.652, 5.464, 14.944], [7.681, 0.037, 9.664], [1.851, 8.677, 5.399], [4.825, 2.646, 19.852], [4.598, 2.195, 23.403], [7.029, 2.14, 19.662], [8.243, 0.646, 19.139], [0.671, 8.374, 19.773], [2.847, 1.047, 23.827], [10.027, 1.855, 19.267], [9.79, 9.459, 15.754], [2.845, 10.113, 22.299], [6.35, 10.111, 22.298], [1.198, 3.886, 17.787], [4.598, 3.448, 21.821], [5.118, 0.765, 16.221], [6.35, 8.738, 23.768], [9.848, 8.737, 23.779], [8.109, 8.7, 21.816], [7.264, 1.423, 14.351], [2.846, 6.299, 23.828], [5.658, 7.512, 19.185], [4.598, 0.724, 22.012], [9.845, 4.858, 22.304], [8.097, 5.976, 22.008], [6.349, 1.046, 23.826], [0.769, 9.723, 18.154], [8.185, 3.996, 19.455], [4.597, 7.446, 23.4], [5.634, 8.612, 13.35], [1.09, 8.7, 21.816], [8.1, 3.45, 21.819], [7.642, 5.937, 18.949], [6.002, 4.403, 19.91], [4.672, 0.805, 18.846], [1.097, 0.727, 22.01], [2.844, 4.859, 22.306], [4.596, 5.973, 22.013], [3.334, 3.925, 13.982], [9.622, 7.318, 19.994], [6.349, 3.488, 23.774], [2.593, 2.254, 19.917], [8.1, 0.727, 22.007], [6.635, 9.842, 20.068], [1.434, 7.363, 16.392], [1.096, 3.449, 21.824], [2.843, 8.739, 23.767], [6.348, 6.298, 23.826], [8.1, 2.194, 23.401], [6.348, 4.86, 22.303], [5.622, 5.632, 18.235], [4.599, 8.698, 21.816], [6.679, 9.038, 11.682], [3.872, 6.007, 17.473], [0.785, 0.128, 16.268], [10.38, 4.819, 15.603], [10.485, 1.911, 16.113], [9.937, 4.592, 20.212], [8.099, 7.446, 23.399], [1.912, 7.053, 19.087], [9.843, 3.486, 23.777], [1.273, 0.83, 19.388], [1.372, 3.97, 19.72], [1.094, 7.447, 23.4], [2.118, 10.402, 14.844], [9.844, 6.294, 23.828], [9.848, 10.108, 22.301], [9.847, 1.043, 23.828], [1.095, 5.974, 22.012], [4.569, 9.322, 19.438], [8.295, 6.982, 15.721], [2.984, 4.817, 20.265], [7.736, 7.832, 19.702], [2.847, 3.488, 23.779], [1.097, 2.193, 23.406], [8.188, 8.873, 18.041], [8.798, 3.692, 17.64], [3.66, 8.794, 17.776], [10.315, 3.521, 16.779], [2.662, 9.874, 20.196], [3.977, 1.678, 17.236], [2.319, 1.092, 17.522], [1.034, 6.076, 15.232], [5.196, 3.936, 13.296], [5.642, 7.279, 14.78], [6.826, 0.628, 15.828], [4.688, 10.233, 13.795], [7.166, 5.581, 13.366], [3.451, 2.328, 15.35], [6.876, 6.107, 15.072], [2.752, 7.291, 17.57], [3.468, 0.824, 14.309], [8.379, 8.627, 16.265], [7.803, 0.909, 17.23], [3.277, 1.849, 12.825], [7.039, 9.432, 15.381], [0.117, 6.888, 13.977], [3.185, 6.867, 10.09], [6.366, 5.157, 16.441]]}, "structure_after_r2SCAN": {"cell_angstrom": [10.5, 10.5, 29.0], "elements": "O Si Si O O Si Si O O Si O O Si O O O O O Si O O O O O O O O O Si O O Si O O O Si Si O O O Si O O O Si O O Si O O Si Si Si O Si O O O O Si O O Si Si Si O Si Si O O O O Hf Hf O Hf Hf O O O Hf Hf O O O O O O O O O O Hf O O O Hf Hf Hf O O O O O O Hf O Hf O O O O O O O O O Hf Hf Hf O O O Hf O O O Hf O O Hf Hf Hf O O Hf O O Hf O O Hf O Hf O O O Ge O Ge O Ge O O Ge O O O Ge Ge Ge Ge O O O O O O", "tags": "100010111110100100110000101010101110111100001000010111000110101000100110121112112212122212122221121221112221121211222221211111121211212222111122111111111111111111111111", "positions_angstrom": [[10.379, 10.39, 10.094], [2.773, 7.508, 6.053], [5.548, 6.995, 6.857], [3.584, 1.217, 7.798], [2.885, 0.63, 10.241], [3.217, 6.475, 8.563], [0.07, 6.455, 10.041], [3.208, 5.139, 11.975], [5.164, 10.256, 9.675], [6.469, 10.232, 10.669], [7.561, 2.581, 9.265], [2.497, 7.604, 7.652], [2.303, 1.58, 11.39], [8.548, 8.969, 5.895], [0.393, 4.509, 6.631], [10.281, 9.16, 12.525], [6.854, 7.806, 7.369], [10.115, 5.268, 8.994], [4.163, 0.985, 9.295], [4.572, 3.048, 17.663], [9.142, 8.653, 8.465], [6.147, 5.694, 6.095], [2.276, 0.732, 5.665], [8.913, 0.657, 7.432], [1.068, 5.43, 10.803], [10.33, 0.14, 5.288], [1.028, 0.934, 12.098], [8.212, 4.478, 7.339], [10.244, 0.048, 11.722], [4.796, 1.503, 5.515], [1.502, 3.7, 13.005], [2.027, 4.667, 6.585], [4.395, 7.461, 12.317], [8.958, 0.853, 12.223], [2.068, 2.997, 10.626], [0.05, 9.358, 8.886], [6.092, 3.36, 9.446], [9.917, 9.879, 19.894], [6.424, 1.001, 11.707], [1.812, 7.553, 12.19], [6.69, 4.342, 6.796], [7.545, 0.778, 5.172], [4.416, 7.71, 5.901], [2.776, 3.269, 6.175], [7.597, 1.604, 12.647], [5.593, 3.934, 7.938], [2.401, 5.958, 5.617], [9.656, 5.201, 7.447], [9.346, 6.672, 6.836], [7.728, 3.18, 12.389], [8.824, 0.057, 5.9], [1.82, 4.29, 11.557], [0.212, 7.606, 12.492], [0.67, 7.871, 9.466], [1.202, 10.078, 5.993], [2.55, 5.073, 8.073], [4.798, 6.534, 8.217], [9.727, 6.942, 11.345], [6.232, 4.418, 10.702], [6.364, 1.635, 5.928], [4.879, 2.35, 9.806], [6.475, 1.238, 7.511], [6.555, 4.301, 12.339], [3.366, 1.736, 6.282], [7.773, 1.135, 8.494], [0.888, 9.844, 7.583], [3.132, 6.786, 11.672], [8.456, 7.984, 7.161], [6.737, 3.186, 5.684], [2.622, 5.36, 14.752], [7.687, 0.011, 9.628], [1.851, 8.677, 5.399], [4.863, 2.448, 19.544], [4.633, 2.005, 23.051], [7.053, 1.954, 19.344], [8.272, 0.455, 18.862], [0.715, 8.182, 19.415], [2.882, 0.856, 23.475], [10.06, 1.686, 18.978], [9.846, 9.295, 15.46], [2.88, 9.922, 21.948], [6.385, 9.92, 21.946], [1.228, 3.696, 17.435], [4.633, 3.257, 21.469], [5.135, 0.528, 15.983], [6.385, 8.548, 23.416], [9.883, 8.547, 23.427], [8.144, 8.509, 21.464], [7.248, 1.493, 14.23], [2.881, 6.109, 23.476], [5.688, 7.31, 18.888], [4.633, 0.533, 21.66], [9.88, 4.667, 21.952], [8.132, 5.785, 21.656], [6.384, 0.856, 23.474], [0.803, 9.554, 17.828], [8.23, 3.805, 19.125], [4.632, 7.255, 23.048], [5.722, 8.479, 13.259], [1.125, 8.509, 21.464], [8.135, 3.259, 21.467], [7.679, 5.742, 18.61], [6.053, 4.217, 19.634], [4.692, 0.618, 18.555], [1.132, 0.536, 21.659], [2.879, 4.668, 21.954], [4.631, 5.782, 21.661], [3.373, 3.827, 13.843], [9.666, 7.135, 19.636], [6.384, 3.297, 23.422], [2.624, 2.072, 19.591], [8.135, 0.536, 21.656], [6.668, 9.657, 19.74], [1.396, 7.178, 16.215], [1.132, 3.258, 21.472], [2.878, 8.548, 23.416], [6.382, 6.107, 23.474], [8.135, 2.003, 23.049], [6.382, 4.669, 21.951], [5.642, 5.424, 17.965], [4.634, 8.508, 21.464], [6.708, 8.928, 11.569], [3.918, 5.805, 17.149], [0.851, -0.05, 15.956], [10.34, 4.639, 15.311], [10.525, 1.716, 15.78], [9.98, 4.421, 19.862], [8.134, 7.255, 23.047], [1.999, 6.853, 18.824], [9.878, 3.295, 23.426], [1.3, 0.651, 19.084], [1.41, 3.793, 19.369], [1.129, 7.256, 23.048], [2.216, 10.243, 14.557], [9.879, 6.103, 23.476], [9.883, 9.917, 21.949], [9.882, 0.852, 23.477], [1.13, 5.784, 21.66], [4.598, 9.125, 19.108], [8.322, 6.828, 15.541], [3.044, 4.612, 19.908], [7.776, 7.622, 19.369], [2.882, 3.298, 23.427], [1.132, 2.002, 23.054], [8.202, 8.714, 17.735], [8.819, 3.462, 17.32], [3.696, 8.594, 17.455], [10.329, 3.313, 16.453], [2.69, 9.68, 19.856], [4.001, 1.512, 16.952], [2.347, 0.917, 17.229], [0.985, 5.922, 15.034], [5.246, 3.902, 13.204], [5.672, 7.174, 14.745], [6.842, 0.509, 15.58], [4.79, 10.141, 13.54], [7.18, 5.584, 13.173], [3.524, 2.18, 15.156], [6.895, 5.968, 14.906], [2.8, 7.082, 17.281], [3.557, 0.699, 14.072], [8.428, 8.495, 15.973], [7.84, 0.726, 16.965], [3.356, 1.797, 12.648], [7.138, 9.344, 15.024], [0.046, 6.808, 13.862], [3.16, 6.86, 10.083], [6.421, 4.912, 16.193]]}, "run_times": ["melt and quench of 2 cells with the learned potential PET-MAD, 64 runs (168 atoms): 2,081 to 5,471 s each on 4 vCPUs (AMD EPYC, Intel Xeon).", "r²SCAN relaxation, 127 runs (168 atoms): 105 to 749 s each on 16 vCPUs (AMD EPYC, Intel Xeon).", "HSE06 single point, 4 runs (168 atoms): 431 to 1,491 s each on 16 vCPUs (AMD EPYC, Intel Xeon)."]}